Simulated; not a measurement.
{"formula": "Y2NiGeO6", "space_group": "P2_1/c", "property": "Bader charges", "method": {"name": "r²SCAN+U (U = 2.4 eV on Ni), with Bader's analysis of the density", "program": "our DFT code", "known_error": "In our tests on over 100 crystals, our DFT code's and VASP's mean charges of an element differed by 0.01 e in the median, and by about 0.3 e at most, in perchlorates, where our DFT code's match a calculation with all the electrons."}, "notes": ["A Bader charge is not an oxidation state: in a salt it's usually smaller, and in an alloy it also counts how the atoms share the space.", "Our own script averages the atoms' charges, and gives any maximum of the density on a bond between two like atoms of a non-metal or metalloid to those atoms.", "The remaining notes are on the crystal's structure and ground state.", "In our tests on oxides of divalent Mn or Ni, the gap in r²SCAN with a U was mostly too narrow, by up to 1.8 eV.", "r²SCAN+U can choose the wrong magnetic order, or give one to a crystal that really has none."], "values": {"mean_charges_e": {"Y": 2.25, "Ni": 1.31, "Ge": 2.51, "O": -1.39}, "mean_basin_volumes_Å3": {"Y": 11.9, "Ni": 8.6, "Ge": 6.0, "O": 11.8}}, "structure": {"cell": {"a": 5.244, "b": 5.552, "c": 9.119, "beta": 124.53}, "sites": [["Y", "4e", 0.2302, 0.0696, 0.7492], ["Ni", "2a", 0, 0, 0], ["Ge", "2d", 0.5, 0, 0.5], ["O", "4e", 0.1539, 0.1842, 0.4486], ["O", "4e", 0.262, 0.7097, 0.4423], ["O", "4e", 0.3683, 0.0366, 0.2607]], "relaxed_in": "r²SCAN+U (U = 2.4 eV on Ni)", "starting_structure": "a calculated one from the Open Quantum Materials Database"}, "ground_state": {"method": "r²SCAN+U", "program": "our DFT code", "energy_above_hull_meV_per_atom": 0, "magnetic_order": "antiferromagnetic"}, "run_times": {"this_property": ["Our DFT code, r²SCAN+U single point with Bader charges (40 atoms, 96 k-points, spin-polarised): 2.5 min on 16 vCPUs (AMD EPYC)."]}}